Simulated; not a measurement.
{"property": "capture of carriers at a defect's level", "host": "monoclinic HfO₂", "formula": "HfO2", "space_group": "P2_1/c", "defect": "Ba on a site of Hf next to C on a site of O", "symbol": "Ba_Hf–C_O", "level": "(0/-1)", "lies_on": "site 2 of O's 2 kinds (3 Hf at a mean 2.08 Å in the crystal)", "method": "Every value is calculated by DFT, and not measured, in our plane-wave PAW DFT code. Each is under its method's name: the screened hybrid HSE06; DD-r²SCAN, which is r²SCAN with a share of 1/ε∞ = 0.22 of unscreened exact exchange; the middle-range hybrid HISS; or plain r²SCAN, whose gap is too narrow. The cell has 144 sites, on r²SCAN's lattice, with one mean-value k-point and smooth cutoffs centred on 510 eV (HSE06 and HISS) and 540 eV (DD-r²SCAN and r²SCAN). Each charge's start came from a search of many sites, shapes and spins in r²SCAN and HSE06, on an earlier build. HSE06 relaxed those starts. To find two states that a downhill path joins, one charge's structure is then given the other charge and relaxed. Each method relaxed both states at those spins, and followed each along the line through the minima, with closed shells kept unpolarised. Lower electronic states were searched for at both minima's structures, and not at the other points. The points take a looser SCF tolerance than the default, which moved a test's energy by under 0.2 meV. Where the carrier leaves its orbital on the defect, the difference of the two curves is extended as a straight line. Levels have Kumagai and Oba's correction (Phys. Rev. B 89, 195205), and count from that method's own band edges. The ions beyond the cell are added, as a second vibration that a point charge displaces, to the relaxation energies, Huang–Rhys factors, light, barriers and cross-sections. Cross-sections follow Alkauskas, Yan and Van de Walle (Phys. Rev. B 90, 075202), on each method's anharmonic curves. All take HSE06's electron–phonon coupling with the bands within 26 meV of the edge, uncorrected for the cell's charge, and a point charge's Sommerfeld factor at HSE06's harmonic mean mass. That analysis is by our own code. There is no spin–orbit coupling, dispersion term, vibrational entropy or narrowing of the gap by vibrations.", "lab_check": {"result": "This kind missed most of the marks that were set before it was compared with measurements. Only its levels passed. The figures are HSE06's, mostly for Si, Ge and GaN, and no gate oxide or silicon nitride was checked.", "levels": "Passed in HSE06 and DD-r²SCAN, and missed in the other two. 55 of 57 were found, and missed by 0.13 eV on average (10% of the gap), and by up to 0.67. DD-r²SCAN's missed by 0.13, HISS's by 0.18 and r²SCAN's by 0.28. Differences within a host missed by 0.14 eV, which is 90% of their mean size, though those over 0.2 eV had the right sign in 93% of pairs. The only three in oxides (Ga₂O₃ and ZnO) were all about 0.4 eV too shallow (34 to 71% of their depth). HSE06's gaps of GaN and AlN are 8% too narrow, and the other hybrids' 5 to 16% too wide. Oxides' gaps may be further off.", "relaxation_energies": "Missed. 20 were too large by 0.17 eV on average (53% of the measured mean), as an offset and not a factor, and the other hybrids' were larger still. In GaN about 0.07 eV of that comes from how the measured ones are defined. Changes within a host were good to 28%, and those over 0.1 eV had the right sign in 96% of pairs. Ten phonon energies were 37% too low, largely as they leave out the ions beyond the cell.", "light": "Missed. All 16 energies were too low, by 0.45 eV on average (17%; DD-r²SCAN's missed by 12% and HISS's by 11%) and by up to 1.3 in ZnO, though changes over 0.2 eV within a host all had the right sign. Ten widths in GaN were within 11% on average, but their order was unreliable.", "cross_sections": "Missed badly. 30 of 44 got a value. The 16 that release under three times their relaxation energy were off by a median factor of 10, and by up to 10⁵. The other 14 were off by a median factor of about 6,000, and by up to 10¹⁰ or more, nearly all too low, as were all 7 at attractive centres.", "barriers": "Missed. The cross-sections' own had a value for only 11, which missed by 0.02 eV on average, or as much as their size. Of the 16 classical barriers on the curves, 8 were under 0.1 eV, and the rest were 0.12 to 2.3 eV. So a high barrier or a small cross-section here doesn't show that the real capture is slow."}, "known_error": "A random sample, of 69 levels of 25 defects, was repeated in HSE06 in a cell about twice as large, at one k-point. In gaps over 2 eV the levels moved by 0.3% of the gap on average, the relaxation energies by 1.5% of their mean and the barriers by 5% of theirs. In narrower gaps those were 1.3%, 7% and 27%, the last mostly in a few cases. Cross-sections typically moved under twofold, but at worst by over 10⁵ (in Ge). By the later, fuller set of those repeats, about one in nine distances between the minima, and one in seven Huang–Rhys factors, moved by 10% or more. Searching 26 crossings in all coordinates changed their barriers by about 20% of their mean, and lowered 5 by over 0.1 eV. In a small cell, VASP's HSE06 repeated 172 sums of the two relaxation energies to 0.3% of their mean in the wider gaps, and to 0.5% in the narrower. In one more it ended in another electronic state, and was 55% higher. A barrier that rests on an extended curve is rough. Searching 61 defects again, with three times the random moves, found a lower state at 7 of their 183 stable charges (4%).", "definitions": "Q is the mass-weighted distance along the straight line from the higher charge's minimum (x = 0) to the lower's (x = 1). A charge's relaxation energy is its energy at the other's structure above its own minimum. Its phonon energy is from the cell's curvature along Q about that minimum, and its Huang–Rhys factor counts the phonons in its relaxation. A barrier on the curves is the least classical energy at which the two states meet, with the carrier at its band's edge. Tunnelling or a crossing off the line can make a real activation energy far lower, and a repulsive centre's field adds to it. Marcus's is (released − λ)²/4λ, for the mean relaxation energy λ, where the two are within twofold. A capture is inverted if it releases more than the final charge's relaxation energy. Light's energies are vertical ones, between the level and that band's edge. They're given where they lie in the gap and both charges keep the carrier on the defect, and don't show that it glows. A width is at half height, for a Gaussian. It takes one vibration along the line for all those in the cell, and so is narrower than they would give wherever soft and stiff ones both take part. A cross-section is for direct capture by many phonons alone, into one final structure, and is the coefficient over √(3kT/m), with the density-of-states mass. It leaves out capture through excited or hydrogen-like states, other vibrations, Auger capture and light, so a real one can be far larger. The carrier is taken to be in its band, though many oxides trap holes by themselves. A host's atom between the sites, with an empty site beside it, has sometimes just swung aside by about 1 Å, with its bonds whole. A small v is a vacancy.", "notes_with_values_in_HSE06_unless_they_name_another_method": ["In this host HSE06 traps a hole with no defect, about 0.11 eV from its band's edge. So a defect binds one only by as much as its level is deeper than that.", "Some of these results are doubtful; see the notes after them."], "band_gap_eV": {"HSE06": 5.72, "DD-r²SCAN": 6.58, "HISS": 6.58, "r²SCAN": 4.59}, "level_above_valence_band_eV": {"HSE06": 2.72, "DD-r²SCAN": 3.05, "HISS": 3.25, "r²SCAN": 1.91}, "distance_between_the_minima_u½Å": {"HSE06": 2.9, "DD-r²SCAN": 2.86, "HISS": 2.84, "r²SCAN": 2.8}, "longest_move_of_an_atom_Å": {"HSE06": 0.18, "DD-r²SCAN": 0.18, "HISS": 0.17, "r²SCAN": 0.18}, "part_of_each_relaxation_energy_from_ions_beyond_the_cell_eV": 0.28, "states": [{"charge": 0, "net_spin_μB": 0, "structure_in_HSE06": "One Ba lies 0.58 Å from a 7-fold site of Hf, with 8 O at 2.35 to 3.34 Å and 1 C at 2.83 Å. One C lies between the sites, with 1 O at 1.30 Å, 2 Hf at 2.17 to 2.20 Å and 1 Ba at 2.83 Å. A 3-fold site of O is empty, 1.51 Å from the Ba and 1.33 Å from the C. Those two atoms are 2.83 Å apart. Of the host's other atoms, these have drawn apart: Hf–O from 2.25 to 2.94 Å.", "relaxation_energy_eV": {"HSE06": 1.2, "DD-r²SCAN": 1.24, "HISS": 1.3, "r²SCAN": 1.08}, "phonon_energy_meV": {"HSE06": 31, "DD-r²SCAN": 32, "HISS": 33, "r²SCAN": 30}, "Huang_Rhys_factor": {"HSE06": 33.0, "DD-r²SCAN": 33.0, "HISS": 34.0, "r²SCAN": 29.0}}, {"charge": -1, "net_spin_μB": 1, "structure_in_HSE06": "One Ba lies 0.59 Å from a 7-fold site of Hf, with 8 O at 2.35 to 3.35 Å and 1 C at 2.73 Å. One C lies between the sites, with 1 O at 1.42 Å, 3 Hf at 2.13 to 2.65 Å and 1 Ba at 2.73 Å. A 3-fold site of O is empty, 1.50 Å from the Ba and 1.27 Å from the C. Those two atoms are 2.73 Å apart.", "relaxation_energy_eV": {"HSE06": 1.19, "DD-r²SCAN": 1.23, "HISS": 1.27, "r²SCAN": 1.11}, "phonon_energy_meV": {"HSE06": 30, "DD-r²SCAN": 31, "HISS": 32, "r²SCAN": 29}, "Huang_Rhys_factor": {"HSE06": 34.0, "DD-r²SCAN": 34.0, "HISS": 35.0, "r²SCAN": 31.0}}], "electron_capture": {"reaction": "Ba_Hf–C_O(0) + e⁻ → Ba_Hf–C_O(-1)", "centre": "neutral", "energy_released_eV": {"HSE06": 3.0, "DD-r²SCAN": 3.53, "HISS": 3.32, "r²SCAN": 2.67}, "Marcus's_barrier_eV": {"HSE06": 0.68, "DD-r²SCAN": 1.07, "HISS": 0.81, "r²SCAN": 0.57}, "emitted_light_eV": {"HSE06": 1.81, "DD-r²SCAN": 2.3, "HISS": 2.05, "r²SCAN": 1.57}, "its_width_at_0_K_eV": {"HSE06": 0.53, "DD-r²SCAN": 0.54, "HISS": 0.55, "r²SCAN": 0.51}, "absorbed_light_that_frees_the_carrier_eV": {"HSE06": 4.2, "DD-r²SCAN": 4.77, "HISS": 4.62, "r²SCAN": 3.75}, "direct_multiphonon_cross_section_at_300_K_cm²": {"HSE06": 3.4e-22, "DD-r²SCAN": "under 1e-24", "HISS": 1.3e-23, "r²SCAN": 8.7e-21}, "in_HSE06": {"coupling_eV_per_u½Å": 0.018, "coupling_taken_at": "Ba_Hf–C_O(-1)", "Sommerfeld_factor_at_300_K": 1.0, "coefficient_at_300_K_cm³_per_s": 3.1e-15, "cross_section_cm²": {"150 K": 2.5e-23, "450 K": 4.7e-21}, "its_activation_energy_near_300_K_eV": 0.15}}, "hole_capture": {"reaction": "Ba_Hf–C_O(-1) + h⁺ → Ba_Hf–C_O(0)", "centre": "attractive", "energy_released_eV": {"HSE06": 2.72, "DD-r²SCAN": 3.05, "HISS": 3.25, "r²SCAN": 1.91}, "Marcus's_barrier_eV": {"HSE06": 0.49, "DD-r²SCAN": 0.67, "HISS": 0.75, "r²SCAN": 0.15}, "emitted_light_eV": {"HSE06": 1.52, "DD-r²SCAN": 1.81, "HISS": 1.95, "r²SCAN": 0.84}, "its_width_at_0_K_eV": {"HSE06": 0.52, "DD-r²SCAN": 0.53, "HISS": 0.55, "r²SCAN": 0.49}, "absorbed_light_that_frees_the_carrier_eV": {"HSE06": 3.91, "DD-r²SCAN": 4.28, "HISS": 4.52, "r²SCAN": 3.02}, "doubts_on_the_cross_section": "An attractive centre often captures much faster through its hydrogen-like states.", "direct_multiphonon_cross_section_at_300_K_cm²": {"HSE06": 3.1e-19, "DD-r²SCAN": 4.4e-21, "HISS": 1.1e-21, "r²SCAN": 8e-16}, "its_range_among_the_hybrids_in_decades": 2.4, "in_HSE06": {"coupling_eV_per_u½Å": 0.013, "coupling_taken_at": "Ba_Hf–C_O(0)", "Sommerfeld_factor_at_300_K": 15.0, "coefficient_at_300_K_cm³_per_s": 2e-12, "cross_section_cm²": {"150 K": 5.4e-20, "450 K": 1.9e-18}, "its_activation_energy_near_300_K_eV": 0.1}}, "agreement_between_methods": {"the_level_lies": {"in the gap's lower half": "HSE06, DD-r²SCAN, HISS and r²SCAN"}, "the_lower_barrier_on_the_curves_is": {"the hole's": "HSE06, DD-r²SCAN, HISS and r²SCAN"}, "the_electron's_capture_is": {"inverted": "HSE06, DD-r²SCAN, HISS and r²SCAN"}, "the_hole's_capture_is": {"inverted": "HSE06, DD-r²SCAN, HISS and r²SCAN"}, "range_of_λ_among_the_hybrids_as_percent_of_its_mean": 7}, "atoms_in_HSE06": {"orbital_that_takes_the_carrier": "By Löwdin's projections at x = 0.5 and one k-point, which can make like atoms differ, it has 57% on C1 (mostly p), 10% on O1 (mostly p) and 6% on Hf2 (mostly d), and 1% on the half of the atoms that is furthest from the defect.", "bonds_and_near_distances_that_change_most_Å_from_0_to_-1": ["Hf3–C1 2.864 → 2.649", "O1–Hf3 2.357 → 2.204", "O1–C1 1.302 → 1.416", "Hf5–O8 2.307 → 2.195", "Ba1–C1 2.828 → 2.734", "O9–Hf4 2.281 → 2.190"], "columns": "atom | place at x = 0, in Å from the defect's middle | move to x = 1, in Å | moments at x = 0 and 1, in μB | Bader charges likewise", "nearest_atoms": ["Ba1 | -1.23 0.63 -0.42 | 0.02 0.00 -0.01 | 0.00 0.03 | 1.56 1.55", "C1 | 1.20 -0.51 0.47 | 0.01 0.15 -0.10 | 0.00 0.52 | 0.02 -0.55", "O1 | 2.35 -0.47 1.08 | 0.08 0.05 0.00 | 0.00 0.11 | -1.32 -1.29", "Hf1 | 0.69 0.67 2.22 | 0.02 -0.06 -0.02 | 0.00 0.03 | 2.60 2.58", "Hf2 | 1.19 -2.03 -1.12 | 0.01 0.08 0.05 | 0.00 0.07 | 2.62 2.61", "O2 | -0.52 2.78 -1.04 | 0.00 0.01 0.00 | 0.00 0.00 | -1.34 -1.34", "O3 | -2.54 -0.70 -1.93 | 0.00 0.00 -0.01 | 0.00 0.00 | -1.38 -1.38", "O4 | -0.98 1.58 1.94 | 0.04 0.02 -0.03 | 0.00 0.00 | -1.34 -1.34", "O5 | -2.91 -0.76 0.92 | 0.00 0.00 0.01 | 0.00 0.00 | -1.39 -1.39", "O6 | -0.38 -1.04 2.52 | -0.05 0.02 0.08 | 0.00 0.02 | -1.34 -1.36", "O7 | 1.91 -3.07 0.61 | 0.01 0.00 0.01 | 0.00 0.01 | -1.41 -1.42", "O8 | 2.72 -0.56 -1.72 | 0.08 -0.02 -0.09 | 0.00 0.03 | -1.41 -1.42", "O9 | 1.81 2.08 0.68 | 0.05 0.10 0.02 | 0.00 0.04 | -1.41 -1.40", "O10 | 0.32 -0.89 -2.59 | 0.02 -0.01 -0.03 | 0.00 0.01 | -1.38 -1.38", "Hf3 | 3.46 1.04 -0.36 | -0.08 -0.05 0.02 | 0.00 0.06 | 2.74 2.75", "Hf4 | 3.00 3.15 2.31 | 0.00 0.00 -0.01 | 0.00 0.00 | 2.77 2.77", "Hf5 | 3.94 -2.07 -2.97 | -0.01 0.00 -0.01 | 0.00 0.00 | 2.76 2.76"]}, "curves_in_HSE06": {"columns": "x | Q in u½Å | the cell's energy in eV above its own minimum, of Ba_Hf–C_O(0) | of Ba_Hf–C_O(-1). Brackets mark a point that the curve leaves out, as one charge's electrons are changing their state there or before it, and a dash one that wasn't obtained.", "points": ["-1.58 | -4.58 | 2.599 | (5.689)", "-1.17 | -3.38 | 1.404 | 4.228", "-0.77 | -2.24 | 0.606 | 2.852", "-0.38 | -1.11 | 0.146 | 1.737", "0.00 | 0.00 | 0.000 | 0.908", "0.25 | 0.72 | 0.060 | 0.510", "0.50 | 1.45 | 0.237 | 0.226", "0.75 | 2.17 | 0.525 | 0.056", "1.00 | 2.90 | 0.915 | 0.000", "1.39 | 4.04 | 1.719 | 0.138", "1.82 | 5.28 | 2.801 | 0.597", "2.26 | 6.55 | 4.066 | 1.399", "2.72 | 7.88 | (5.512) | 2.605"]}, "host_crystal": {"primitive_cell_Å": ["5.1136 0.0000 -0.0068", "0.0000 5.1816 0.0000", "-0.8647 0.0000 5.2237"], "supercell_matrix": [[-1, 2, -1], [1, 2, 1], [2, -1, -1]], "nearest_image_Å": 12.4, "means_over_directions_in_r²SCAN": {"optical_permittivity": 4.55, "static_permittivity": 17.6, "mean_longitudinal_optical_phonon_meV": 83}, "masses_of_one_band_and_valley_in_HSE06": {"electron": {"density_of_states": 1.6, "harmonic_mean": 1.3}, "hole": {"density_of_states": 3.1, "harmonic_mean": 2.7}}}, "notes_on_the_results": {"notes_with_values_in_HSE06_unless_they_name_another_method": ["This Ba_Hf–C_O(0) lies 0.52 eV above the lowest that was found at that charge, and so is metastable. The level between the two charges' lowest states, which needs a change of site, is at 3.09 eV from the valence band's edge.", "In Ba_Hf–C_O(0), C has left its site.", "Ba_Hf–C_O(0) is never the lowest charge if another defect of the same atoms counts at -2 (a negative U), by at least 0.38 eV: +2 and -2 are equal at 3.24 eV from the valence band's edge, though their lowest states and its own aren't all on one kind of site.", "At its own structure Ba_Hf–C_O(0) has a lower electronic state than the one whose values are given: by 0.05 eV in DD-r²SCAN (net spin 0 μB) and 0.04 eV in r²SCAN (net spin 0 μB).", "At the other charge's structure Ba_Hf–C_O(0) has a lower electronic state than the one whose values are given: by 0.08 eV in HSE06 (net spin 0 μB), 0.18 eV in DD-r²SCAN (net spin 0 μB), 0.12 eV in HISS (net spin 0 μB) and 0.12 eV in r²SCAN (net spin 0 μB).", "This Ba_Hf–C_O(-1) lies 0.15 eV above the lowest that was found at that charge, which lies on site 1 of O's 2 kinds (4 Hf at a mean 2.20 Å in the crystal) and is no longer the defect as it's named. The level between the two charges' lowest states, which needs a change of site, is at 3.09 eV from the valence band's edge.", "In Ba_Hf–C_O(-1), C has left its site.", "Ba_Hf–C_O(-1) is never the lowest charge if another defect of the same atoms counts at -2 and the lowest form at -1 doesn't (a negative U), by at least 0.38 eV: +2 and -2 are equal at 3.24 eV from the valence band's edge, though their lowest states and its own aren't all on one kind of site."]}, "run_times": ["HSE06 relaxation and search for lower electronic states in our DFT code, 4 runs (144 atoms): 30 to 98 s each on one H100.", "HSE06 in our DFT code: both charges' relaxations, the points of both curves, and the searches for lower electronic states (144 atoms): 366 s on one H100.", "HSE06 relaxation of the perfect supercell, and band edges in the primitive cell, in our DFT code (144 atoms): 19 s on one H200.", "HSE06 electron–phonon couplings with the band edges in our DFT code (144 atoms): 174 s on one H100.", "DD-r²SCAN in our DFT code: both charges' relaxations, the points of both curves, and the searches for lower electronic states (144 atoms): 664 s on one H100.", "DD-r²SCAN relaxation of the perfect supercell, and band edges in the primitive cell, in our DFT code (144 atoms): 17 s on one H200.", "HISS in our DFT code: both charges' relaxations, the points of both curves, and the searches for lower electronic states (144 atoms): 405 s on one H100.", "HISS relaxation of the perfect supercell, and band edges in the primitive cell, in our DFT code (144 atoms): 49 s on one H200.", "r²SCAN in our DFT code: both charges' relaxations, the points of both curves, and the searches for lower electronic states (144 atoms): 2,872 s on 32 vCPUs (Intel Xeon 6975P-C).", "r²SCAN relaxation of the perfect supercell, and band edges in the primitive cell, in our DFT code (144 atoms): 20 s on 32 vCPUs (AMD EPYC)."]}